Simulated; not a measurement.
{"formula": "BaMgZnIn2", "space_group": "I-4m2", "property": "relaxed structure and formation energy", "method": {"name": "r²SCAN", "program": "dft", "known_error": "On alloys and other crystals with few anions or none in our tests, it missed measured formation enthalpies by 0.05 eV per atom and volumes by 1.5% on average. Its competing phases and elements may have used any of our builds. Put on one zero, their energies agreed within 0.13 meV per atom in nine of ten, but about one magnetic run in fifty ended in another state."}, "notes": ["A learned potential took the relaxation's first steps, and DFT finished it. No distortion of lower symmetry was looked for, except any that an order of spins or orbitals brings, so the crystal may be unstable against one.", "The hull is built from a list of measured and predicted phases of these elements, in the same method. Most of those were relaxed by a learned potential and then loosely by DFT, which in a few left the potential's cell as it was.", "The states at the Fermi level are averaged over about 0.1 eV.", "Our list of phases has no other structure of this formula, so none was compared."], "structure": {"cell": {"a": 4.788, "c": 12.102}, "sites": [["Ba", "2a", 0, 0, 0], ["Mg", "2c", 0, 0.5, 0.25], ["Zn", "2d", 0, 0.5, 0.75], ["In", "4e", 0, 0, 0.3795]], "relaxed_in": "r²SCAN", "before_relaxation": {"source": "a calculated one from the Alexandria database", "space_group": "I-4m2", "cell": {"a": 4.855, "c": 12.034}, "sites": [["Ba", "2a", 0, 0, 0], ["Mg", "2c", 0, 0.5, 0.25], ["Zn", "2d", 0, 0.5, 0.75], ["In", "4e", 0, 0, 0.3787]]}}, "values": {"formation_energy_eV_per_atom": -0.382, "energy_above_hull_meV_per_atom": 68, "cohesive_energy_eV_per_atom": 2.39, "band_gap_eV": 0.0, "states_at_fermi_level_per_eV_per_atom": 0.4, "unenhanced_sommerfeld_coefficient_mJ_per_K2_per_mol_of_atoms": 0.94, "density_g_per_cm3": 5.47, "volume_Å3_per_atom": 27.74, "magnetic_order": "none", "dimensions_of_bonding": 3, "is_polar": false, "nearest_neighbours_Å": {"Mg–In": 2.86, "Zn–In": 2.86, "Ba–In": 3.69}, "neighbours": {"Ba": "8 In at 3.69 Å, 4 Mg at 3.86 Å and 4 Zn at 3.86 Å", "Mg": "4 In at 2.86 Å, 4 Zn at 3.39 Å and 4 Ba at 3.86 Å [distorted cuboctahedron]", "Zn": "4 In at 2.86 Å, 4 Mg at 3.39 Å and 4 Ba at 3.86 Å [distorted cuboctahedron]", "In": "2 Mg at 2.86 Å, 2 Zn at 2.86 Å, 1 In at 2.92 Å and 4 Ba at 3.69 Å"}, "lowest_mixture_of_other_formulas": [{"formula": "BaIn2", "space_group": "Imma", "share_of_atoms": 0.45, "formation_energy_eV_per_atom": -0.655, "structure_is_from": "the Materials Project"}, {"formula": "MgZn2", "space_group": "P6_3/mmc", "share_of_atoms": 0.3, "formation_energy_eV_per_atom": -0.165, "structure_is_from": "the Materials Project"}, {"formula": "BaMg2In2", "space_group": "I4/mmm", "share_of_atoms": 0.25, "formation_energy_eV_per_atom": -0.421, "structure_is_from": "the Materials Project"}], "energy_above_that_mixture_meV_per_atom": 68}, "notes_on_the_results": {"notes": ["The formation energy is relative to bcc Ba, hcp Mg, hcp Zn and tetragonal In.", "No moments survive from a start with parallel spins."]}, "run_times": {"relaxation_and_ground_state": ["The learned potential PET-MAD, first guess at the structure, which DFT may not use (5 atoms): 14 s on 4 vCPUs (AMD EPYC).", "r²SCAN single point, 4 runs (5 atoms): from 6 s (243 k-points, light settings) to 16 s (800 k-points) on 4 vCPUs (AMD EPYC), summing to 42 s.", "r²SCAN relaxation (5 atoms, 256 k-points, 4 steps): 13 s on 4 vCPUs (AMD EPYC).", "r²SCAN single point with band energies (5 atoms, 400 k-points, bands at 153 k-points): 19 s on 4 vCPUs (AMD EPYC).", "Together these used 5.9 vCPU-minutes."]}}